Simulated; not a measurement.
{"formula": "BaSi7P10", "space_group": "P1", "property": "point defect", "of": {"defect": "Ba vacancy"}, "method": {"name": "HSE06 supercell at one k-point, with the atoms held where r²SCAN left them after a search in PBEsol, and corrected for its size", "program": "VASP 6.6.1, with our DFT code for the band gap and the permittivities, and pydefect 0.10.1 for the correction", "known_error": "This sort of defect wasn't checked systematically, but donors' levels deeper than 0.1 eV were 0.3 eV from measured ones on average, and anion vacancies' 0.5 eV; it binds localised holes less deeply than our study in r²SCAN, by up to 2 eV in the widest gaps."}, "notes": ["Charges from +4 to −2 were calculated, in a supercell of 54 atoms whose images lie 9.6 Å apart. There, at one mean-value k-point, away from Γ, VASP relaxed 80 defect structures with PBEsol, and then, with r²SCAN, the best at each charge that the defect held. A relaxation stops, often at its first step in the second functional, once it is predicted to gain under 4 meV more in the first or 8 meV in the second, and that gain is counted. One that runs out of steps may have up to 50 meV left. The size correction (after Kumagai and Oba) uses a static permittivity of 13.2 to 14.4 by axis.", "At a charge of 0 or above, the vacancy's holes can bond the anions around it in many ways. So further starting structures brought those anions together, or moved one towards the empty site. The most promising new structures, if any, were also relaxed in r²SCAN, and count where it finds them clearly lower. A still lower one isn't ruled out."], "caution": "Some of these results are doubtful; see the notes after them.", "structure": {"cell": {"a": 6.218, "b": 8.157, "c": 8.203, "alpha": 106.8, "beta": 98.75, "gamma": 105.32}, "sites": [["Ba", "1a", -0.002, 0.0011, 0.0004], ["Si", "1a", 0.0407, 0.825, 0.4482], ["Si", "1a", 0.2354, 0.586, 0.0878], ["Si", "1a", 0.4145, 0.2986, 0.7394], ["Si", "1a", 0.4861, 0.6427, 0.5236], ["Si", "1a", 0.5692, 0.0114, 0.3634], ["Si", "1a", 0.6651, 0.3833, 0.1722], ["Si", "1a", 0.9463, 0.4645, 0.6196], ["P", "1a", 0.1008, 0.3566, 0.8182], ["P", "1a", 0.2087, 0.7265, 0.6459], ["P", "1a", 0.2784, 0.092, 0.4575], ["P", "1a", 0.3527, 0.4327, 0.2535], ["P", "1a", 0.4493, 0.8453, 0.0837], ["P", "1a", 0.5436, 0.1678, 0.9136], ["P", "1a", 0.6659, 0.554, 0.7262], ["P", "1a", 0.7554, 0.9069, 0.5576], ["P", "1a", 0.8352, 0.255, 0.3486], ["P", "1a", 0.9178, 0.6393, 0.1659]], "relaxed_in": "r²SCAN", "starting_structure": "a calculated one from the Open Quantum Materials Database"}, "values": {"host_band_gap_eV": 1.38, "stable_charges": [2, -1, -2], "transition_levels": [{"charges": "+2/-1", "above_valence_band_eV": 0.59, "below_conduction_band_eV": 0.79}, {"charges": "-1/-2", "above_valence_band_eV": 0.72, "below_conduction_band_eV": 0.66}]}, "ground_state": {"method": "r²SCAN", "program": "our DFT code", "energy_above_hull_meV_per_atom": 0, "magnetic_order": "none"}, "notes_on_the_results": {"notes": ["VASP then ran HSE06 on seven of the defect's structures and on the perfect cell, with the atoms held. Those are the states that were stable in r²SCAN or might become so, and the hybrid hasn't tested any other charge. The valence-band top is the perfect cell's highest level, moved by r²SCAN's step from its k-point to the true top, and the gap of 1.4 eV is HSE06's by our DFT code.", "As the Fermi level rises through the gap, the defect's charge goes from +2 to −1, then −2. (+2/−1) lies 0.59 eV above the valence-band top and 0.79 eV below the conduction-band bottom. It takes more than one electron at once (negative U), and there the charge +1 lies 0.44 eV higher and 0 lies 0.22 eV higher. (−1/−2) lies 0.72 eV above the valence-band top and 0.66 eV below the conduction-band bottom.", "Counting from the valence-band top, the study from r²SCAN's energies, in the same gap, has (+2/−1) at 0.58 eV; (−1/−2) at 0.71 eV. That study's energy at a charge of −1 isn't plain r²SCAN's, whose self-interaction tends to spread a carrier. The trapped hole's energy is taken from its orbital, as calculated in the same structure without that carrier.", "At a charge of −2, its 12 nearest P (at first 3.43 to 3.76 Å away) move by under 0.05 Å on average. At a charge of −1, with one unpaired electron and 51% of the atoms' spin on one P, its 12 nearest P (at first 3.43 to 3.76 Å away) move by up to 0.2 Å outwards and 0.1 Å inwards. At a charge of +2, one P atom nearby moves 5.3 Å, into the empty site, and then has 3 P at 2.27 to 2.33 Å.", "With self-interaction taken out, the study in r²SCAN traps a hole 0.71 eV from the valence-band top, at a charge of −1. Methods can differ by half an eV or more on such a carrier, even on one structure.", "These further numbers aren't settled. Another state at a charge of −1 isn't counted, since a carrier has a wide orbital, which in so small a cell gains too much by exchange with itself. If it is counted, then by HSE06's own states, at +3, +2, +1, 0, −1 and −2, (+2/−1) lies 0.59 eV above the valence-band top, and (−1/−2) lies 0.66 eV below the conduction-band bottom. The energy of so spread a hole depends on the cell. At its one k-point, the perfect crystal's highest filled level lies 0.22 eV below the valence-band top, and the hole gains up to 0.12 eV by exchange with itself.", "At a charge of +2 it has in effect become P on Ba's site beside a vacancy of P. No barrier to that change was calculated, so a plain vacancy may persist, with other levels. Only the nearest neighbours are listed, so longer bonds may be left out.", "The remaining notes are on the crystal's structure and ground state.", "At its size, the gap in r²SCAN is typically 20 to 40% too narrow, by our tests, and can be under half the real one."]}, "run_times": {"this_property": ["Our DFT code, r²SCAN single point (18 atoms, 36 k-points): 16 s on 4 vCPUs (AMD EPYC).", "Our DFT code, HSE06 single point with band energies (18 atoms, 45 k-points, bands at 5 k-points): 11 min on 32 vCPUs (AMD EPYC).", "Our DFT code, r²SCAN single point with band energies (18 atoms, 60 k-points, bands at 4 k-points): 9 s on 16 vCPUs (AMD EPYC).", "Our DFT code, r²SCAN DFPT Γ-point phonons, permittivity and Born charges with their ground state (18 atoms, 80 k-points, further k-points of its own for the field's response): 3.5 min on 16 vCPUs (AMD EPYC).", "pydefect, finite-size charge corrections, 57 runs: 2 to 4 s each on 4 vCPUs, summing to 2.3 min.", "Its runs, timed or not, include those on the perfect crystal, and the semilocal search for the defect's structures."]}}